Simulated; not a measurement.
{"material": "amorphous Si₇₂Ba₂₈ oxynitride with 40% N", "nominal_atomic_percent": {"Ba": 11.51, "N": 23.56, "O": 35.34, "Si": 29.59}, "how_its_cells_were_made": "The learned potential PET-MAD-S 1.6 cooled 6 melts of about 102 atoms (starting temperature 3900 to 4400 K) at 86 to 97 K/ps, with its pressure corrected to DFT's, to 45% of their starting temperature, and then to 300 K in a few ps. VASP, in r²SCAN+rVV10 without spin, then relaxed each glass's atoms and volume at 0 K. Springs kept the hot anions from pairing. So fast a quench leaves more disorder than a real glass has, and the composition may really crystallise or unmix.", "cell": "Number 3 of 6. One cell's values scatter about the glass's.", "atoms_in_the_cell": {"Ba": 11, "N": 24, "O": 35, "Si": 30}, "structure": {"method": "A learned potential's quench, last relaxed in r²SCAN+rVV10 by our DFT code.", "cubic_cell_side_angstrom": 11.392, "positions_angstrom": {"Ba": [[8.88, 2.46, 0.07], [8.62, 5.86, 3.0], [10.03, 7.27, 10.79], [2.55, 7.67, 0.43], [2.26, 2.09, 1.33], [3.38, 9.26, 7.63], [8.65, 11.29, 7.64], [3.27, 4.7, 9.57], [10.84, 1.53, 3.73], [3.33, 1.99, 5.75], [1.19, 8.45, 4.28]], "N": [[9.41, 4.35, 9.77], [5.1, 1.72, 10.86], [10.76, 1.05, 6.47], [8.22, 9.37, 1.18], [1.31, 7.89, 8.53], [0.46, 2.81, 8.5], [4.22, 0.14, 1.58], [11.38, 9.55, 11.36], [7.45, 4.5, 7.56], [10.24, 9.46, 8.84], [0.59, 9.77, 6.56], [6.78, 9.41, 10.5], [2.13, 5.36, 1.95], [6.94, 4.42, 1.11], [0.94, 3.14, 5.55], [3.0, 4.83, 4.63], [2.45, 1.59, 10.07], [4.44, 5.2, 7.16], [5.08, 8.95, 0.91], [8.86, 5.89, 5.62], [10.13, 3.89, 7.12], [1.67, 5.77, 6.53], [3.64, 7.5, 5.54], [6.23, 10.33, 2.99]], "O": [[4.36, 8.15, 9.71], [6.21, 7.88, 4.66], [0.26, 5.47, 8.89], [10.57, 9.72, 2.61], [0.37, 0.43, 1.59], [7.26, 10.35, 5.41], [11.36, 0.46, 9.68], [4.0, 9.07, 3.4], [4.05, 10.59, 10.18], [9.16, 11.12, 10.6], [8.57, 8.61, 3.81], [10.76, 7.36, 7.01], [6.59, 3.89, 3.72], [7.07, 0.38, 0.52], [6.99, 5.6, 10.03], [7.44, 1.64, 9.21], [1.77, 0.6, 7.64], [10.88, 6.21, 1.65], [6.68, 1.3, 4.58], [11.33, 3.6, 2.1], [7.08, 6.98, 0.79], [5.81, 3.1, 6.12], [0.35, 5.43, 4.03], [8.63, 11.25, 3.35], [4.5, 6.49, 3.11], [6.13, 2.05, 2.03], [4.36, 3.93, 2.39], [8.39, 3.15, 5.32], [5.42, 3.44, 8.78], [4.71, 5.71, 11.37], [4.79, 0.99, 8.51], [1.68, 9.44, 2.03], [8.76, 6.61, 8.38], [1.6, 0.27, 4.99], [8.3, 8.38, 6.44]], "Si": [[8.14, 5.17, 8.99], [7.07, 11.23, 3.99], [0.74, 0.02, 6.36], [10.7, 4.1, 8.72], [5.55, 0.96, 0.96], [9.1, 7.0, 6.82], [4.76, 10.07, 2.26], [11.28, 2.64, 6.78], [5.02, 9.31, 10.56], [8.72, 4.4, 6.37], [8.97, 9.76, 2.68], [3.45, 5.2, 2.99], [3.4, 5.89, 6.02], [5.77, 4.24, 7.36], [7.5, 8.76, 5.06], [1.17, 1.35, 9.03], [5.9, 1.97, 9.33], [7.84, 10.5, 11.29], [10.68, 10.43, 10.15], [0.77, 6.53, 7.73], [6.86, 2.85, 4.92], [5.96, 3.65, 2.2], [1.32, 4.71, 5.16], [4.6, 7.75, 4.2], [3.91, 0.81, 9.96], [0.49, 5.12, 2.34], [6.29, 5.61, 0.12], [6.75, 8.55, 0.71], [0.06, 8.88, 7.85], [0.39, 10.2, 1.46]]}}, "density": {"method": "The volume that VASP's r²SCAN+rVV10 gave after the learned potential's quench.", "known_error": "It was 4% from the measured density (root mean square) in 45 oxide glasses and dense films.", "g_per_cm3": 3.65}, "thermal_conductivity": {"method": "Calculated by the harmonic theory of Allen and Feldman, in r²SCAN+rVV10 without spin, by our plane-wave PAW DFT code. That relaxed the cell's atoms again at its volume, to 0.003 eV/Å, and found its force constants by perturbation theory, at 500 eV and Γ. They were interpolated to 4×4×4 wavevectors, with the long-ranged forces of the Born charges. A mode's diffusivity sums its couplings to the others by the heat flux, and we gave that sum's delta function a Gaussian's standard deviation of 1.4 meV, which is four spacings of the lower half of the modes. The modes have Bose–Einstein statistics, and the structure is frozen at every temperature. Anharmonicity, the long free paths of sound waves, any electrons' heat and a film's interfaces are left out.", "known_error": "It usually reads low, and it failed its check on films. For about 55 bulk oxide glasses at room temperature, it gave a median 0.8 of the measured value, and 0.65 to 1.1 for eight in ten. About a quarter of those were measured as diffusivities, which we multiplied by our own heat capacities. For 19 oxide and nitride films the median was 0.8 too, but that range was 0.5 to 1.6, and it predicted the changes between one laboratory's films no better than assuming none. In–Zn and In–Ga–Zn oxides read 0.45 to 0.75, and no oxide of Hf or Zr could be checked. Other temperatures are nearly unchecked, and the cold values can be much lower still, as Si₃N₄'s was at 100 K.", "at_300_k_w_per_m_k": 0.706, "along_x_y_and_z_at_300_k_w_per_m_k": [0.628, 0.827, 0.664], "by_temperature_w_per_m_k": {"100 K": 0.344, "150 K": 0.482, "200 K": 0.581, "250 K": 0.652, "300 K": 0.706, "400 K": 0.78, "500 K": 0.825, "600 K": 0.854}}, "dielectric_response": {"method": "Perturbation theory in r²SCAN+rVV10 by our DFT code, on a shifted 2×2×2 mesh, with the ions' part from the harmonic modes at Γ. One soft mode can dominate that part in a cell.", "known_error": "These weren't themselves checked against measurements. In 356 oxide cells both constants were a median 2% above those of a method in VASP, whose static constant erred by about 25% against measured oxides. That one was 1.6 to 1.8 times too high for five of nine films with much La or Zr, and only 0.4 to 0.6 of the four highest measured constants, those of Nb₂O₅, SrTa₂O₆, LaLuO₃ and a bismuth borate.", "electronic_dielectric_constant": 3.14, "static_dielectric_constant": 9.98, "mean_born_charges_e": {"Ba": 2.64, "N": -2.24, "O": -1.94, "Si": 3.08}}, "run_times": ["r²SCAN+rVV10 relaxation, perturbation theory with a field and Allen–Feldman sums in our DFT code (100 atoms): 500 s on 16 vCPUs (AMD EPYC)."]}